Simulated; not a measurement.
{"formula": "Ga2Ge2O7", "space_group": "C2/m", "property": "relaxed structure and formation energy", "method": {"name": "r²SCAN", "program": "dft", "known_error": "On oxides and halides in our tests, it missed measured formation enthalpies by 0.07 eV per atom and volumes by 1% on average. Its competing phases and elements may have used one too. Put on one zero, their energies agreed within 0.13 meV per atom in nine of ten, but about one magnetic run in fifty ended in another state."}, "notes": ["The hull is built from a list of measured and predicted phases of these elements, in the same method. Most of those were relaxed by a learned potential and then loosely by DFT, which in a few left the potential's cell as it was.", "A label such as O1 counts that element's sites, in the structure's order.", "The formation energy is relative to α-Ga, diamond Ge and O₂ molecules.", "The gap in r²SCAN is typically 20 to 30% too narrow, by our tests."], "caution": "Some of these results are doubtful; see the notes after them.", "structure": {"cell": {"a": 6.114, "b": 8.454, "c": 4.888, "beta": 101.78}, "sites": [["Ga", "4g", 0, 0.309, 0], ["Ge", "4i", 0.2488, 0, 0.3944], ["O", "2c", 0, 0, 0.5], ["O", "4i", 0.4291, 0, 0.7354], ["O", "8j", 0.2362, 0.1771, 0.2017]], "relaxed_in": "r²SCAN", "before_relaxation": {"source": "a calculated one from the Open Quantum Materials Database", "space_group": "C2/m", "cell": {"a": 6.154, "b": 8.461, "c": 4.894, "beta": 101.91}, "sites": [["Ga", "4g", 0, 0.3084, 0], ["Ge", "4i", 0.2481, 0, 0.3948], ["O", "2c", 0, 0, 0.5], ["O", "4i", 0.4296, 0, 0.7368], ["O", "8j", 0.2374, 0.179, 0.2048]]}}, "values": {"formation_energy_eV_per_atom": -1.858, "energy_above_hull_meV_per_atom": 82, "cohesive_energy_eV_per_atom": 4.89, "band_gap_eV": 3.32, "gap_is_direct": false, "least_direct_gap_eV": 3.43, "density_g_per_cm3": 5.33, "volume_Å3_per_atom": 11.24, "magnetic_order": "none", "dimensions_of_bonding": 3, "is_polar": false, "nearest_neighbours_Å": {"Ge–O": 1.7, "Ga–O": 1.93}, "neighbours": {"Ga": "6 O (2 at 1.93 and 4 at 2.06 Å)", "Ge": "5 O (4 at 1.70 to 1.80 and 1 at 2.19 Å)", "O1": "2 Ge at 1.70 Å (180° apart)", "O2": "2 Ge at 1.80 and 2.19 Å and 2 Ga at 2.06 Å", "O3": "1 Ge at 1.76 Å and 2 Ga at 1.93 and 2.06 Å"}, "shortest_distances_of_other_pairs_Å": {"Ge–Ge": 3.03, "Ga–Ge": 3.15, "Ga–Ga": 3.22}, "lowest_mixture_of_other_formulas": [{"formula": "GeO2", "space_group": "P4_2/mnm", "share_of_atoms": 0.545, "formation_energy_eV_per_atom": -1.818, "structure_is_from": "the Materials Project"}, {"formula": "Ga2O3", "space_group": "C2/m", "share_of_atoms": 0.455, "formation_energy_eV_per_atom": -2.087, "structure_is_from": "the Materials Project"}], "energy_above_that_mixture_meV_per_atom": 82}, "notes_on_the_results": {"notes": ["A learned potential took the relaxation's first steps, and DFT finished it. Its relaxation looked for no distortion of lower symmetry, except any that an order of spins or orbitals brings. A separate calculation of its harmonic phonons, in the same method, gave an imaginary mode. That may mean that the crystal would distort at 0 K. These values are for the structure as given.", "Through its 6 O, Ga shares edges with 3 Ga and 2 Ge, and corners with 4 Ge. Through its 5 O, Ge shares edges with 2 Ga and 1 Ge, and corners with 4 Ga and 1 Ge (Ge–O–Ge 180°).", "Another structure of this formula, one built by analogy in space group C2/c, lies 47 meV per atom below the crystal. That structure has a formation energy of −1.904 eV per atom and 12.0 Å³ per atom, and is listed with 22 atoms in its primitive cell. On its own mesh of k-points, that structure's gap is 3.6 eV in r²SCAN.", "The relaxed crystal is itself among the listed phases, one built by analogy with a form of In₂Ge₂O₇.", "No moments survive from a start with parallel spins.", "The band gap is indirect, from a point near k = (0.36, 0, 0.3) to Γ. The least direct gap lies at Γ. Here k is in the reciprocal axes of the conventional cell."]}, "run_times": {"relaxation_and_ground_state": ["The learned potential PET-MAD, first guess at the structure, which DFT may not use (11 atoms): 14 s on 4 vCPUs (Intel Xeon).", "r²SCAN single point, 2 runs (11 atoms): 10 s (80 k-points, spin-polarised) and 14 s (324 k-points) on 4 vCPUs (AMD EPYC).", "r²SCAN relaxation (11 atoms, 80 k-points, 6 steps): 13 s on 4 vCPUs (AMD EPYC).", "r²SCAN single point with band energies (11 atoms, 80 k-points, bands at 173 k-points): 5 s on 16 vCPUs (AMD EPYC).", "r²SCAN single point with band energies, 2 runs (11 atoms, 80 k-points): 6 s (bands at 15 k-points) and 9 s (bands at 10 k-points) on 4 vCPUs (AMD EPYC).", "Together these used 5.7 vCPU-minutes."]}}